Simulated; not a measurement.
{"formula": "La4ZnIn3", "space_group": "P4/mmm", "property": "electric field gradients and quadrupole couplings", "method": {"name": "r²SCAN", "program": "dft", "known_error": "In our tests on 74 crystals, 83 quadrupole couplings of various elements lay typically 10% from the measured ones, and within 25% four times in five, though small ones can be far off."}, "notes": ["The gradients are for atoms at rest. Vzz is the tensor's principal value of largest size. A coupling is the size of eQVzz/h, for the isotope's tabulated quadrupole moment Q (Stone, IAEA, INDC(NDS)-0833, 2021). A site's number counts its element's sites in the structure's order.", "Spin–orbit coupling is left out, which can move the gradients at and beside In. In our tests it moved some heavy elements' by next to nothing, and Bi's in Bi₂Se₃ by over half."], "caution": "Some of these results are doubtful; see the notes after them.", "structure": {"cell": {"a": 3.839, "c": 16.189}, "sites": [["La", "2g", 0, 0, 0.1095], ["La", "2g", 0, 0, 0.3698], ["Zn", "1c", 0.5, 0.5, 0], ["In", "1d", 0.5, 0.5, 0.5], ["In", "2h", 0.5, 0.5, 0.2378]], "relaxed_in": "r²SCAN", "starting_structure": "a calculated one from the Alexandria database"}, "values": {"sites": {"La1": {"Vzz_1e21_V_per_m2": 4.19, "asymmetry": 0.0, "isotope": "139La", "quadrupole_coupling_size_MHz": 20.9, "highest_NQR_line_MHz": 4.48}, "La2": {"Vzz_1e21_V_per_m2": -3.58, "asymmetry": 0.0, "isotope": "139La", "quadrupole_coupling_size_MHz": 17.8, "highest_NQR_line_MHz": 3.82}, "Zn": {"Vzz_1e21_V_per_m2": 2.39, "asymmetry": 0.0, "isotope": "67Zn", "quadrupole_coupling_size_MHz": 7.06, "highest_NQR_line_MHz": 2.12}, "In1": {"Vzz_1e21_V_per_m2": -6.14, "asymmetry": 0.0, "Vzz_axis": "along c", "isotope": "115In", "quadrupole_coupling_size_MHz": 115, "highest_NQR_line_MHz": 19.1}, "In2": {"Vzz_1e21_V_per_m2": -5.73, "asymmetry": 0.0, "Vzz_axis": "along c", "isotope": "115In", "quadrupole_coupling_size_MHz": 107, "highest_NQR_line_MHz": 17.8}}}, "ground_state": {"method": "r²SCAN", "program": "dft", "energy_above_hull_meV_per_atom": 18, "magnetic_order": "none"}, "notes_on_the_results": {"notes": ["By Löwdin's projections, In1's p orbital along the axis of Vzz holds 0.78 electrons, and the two across it 0.70 each on average; In2's p orbital along the axis of Vzz holds 0.81 electrons, and the two across it 0.70 each on average. These counts move charge from anions to cations, so they compare only between sites with like neighbours, and to about 0.03 electron. In our tests an imbalance of under 0.2 electron followed the gradient poorly.", "At La1, La2 and Zn, a coarser mesh of k-points may change the gradient by up to a quarter, or by 0.04 × 10²¹ V/m² where it is small."]}, "run_times": {"this_property": ["r²SCAN single point with electric field gradients (8 atoms, 1,734 k-points): 14 s on 16 vCPUs (AMD EPYC).", "r²SCAN single point with electric field gradients (8 atoms, 864 k-points): 31 s on 4 vCPUs (AMD EPYC).", "r²SCAN single point (8 atoms, 507 k-points): 24 s on 4 vCPUs (AMD EPYC).", "Together these used 7.4 vCPU-minutes."]}}